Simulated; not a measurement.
{"formula": "Ni2In3", "space_group": "P-3m1", "property": "core-level shift in X-ray photoemission", "of": {"line": "In 3d", "reference": "indium, in space group 139"}, "method": {"name": "r²SCAN without spin–orbit coupling, with a core electron lifted to the Fermi level on one atom in a supercell of 40 atoms, and the valence electrons relaxed (ΔSCF). Our own script subtracts the reference crystal's result", "program": "VASP 6.6.1", "known_error": "In our tests on 43 lines of metals it missed the measured shifts by 0.3 eV on average, and Pd's and Pt's in intermetallics were about 0.6 too high."}, "notes": ["The sites of In are numbered as the structure lists them, and a value without a site is the mean over its atoms.", "A positive shift is a higher binding energy than the reference's. The initial-state part is from the level's depth in the ground state, and the screening part is positive where the hole is screened less well than in the reference. Satellites, vibrations and surfaces are left out.", "The level's depth is from the crystal's own cell, and the screening part from two runs of the supercell with the same settings, with the hole and without. There the hole's atom is a species of its own, and the others may have softer PAW files.", "The reference was calculated at its measured structure."], "structure": {"cell": {"a": 4.384, "c": 5.286}, "sites": [["Ni", "2d", "1/3", "2/3", 0.1414], ["In", "1a", 0, 0, 0], ["In", "2d", "1/3", "2/3", 0.6466]], "relaxed_in": "r²SCAN", "starting_structure": "a measured one from the Crystallography Open Database"}, "values": {"binding_energy_from_the_fermi_level_eV": 443.79, "binding_energy_shift_eV": -0.11, "initial_state_part_eV": -0.19, "screening_part_eV": 0.09, "binding_energy_from_the_fermi_level_by_site_eV": {"In1": 443.79, "In2": 443.8}, "binding_energy_shift_by_site_eV": {"In1": -0.11, "In2": -0.1}, "initial_state_part_by_site_eV": {"In1": -0.2, "In2": -0.19}, "screening_part_by_site_eV": {"In1": 0.09, "In2": 0.09}, "counted_from": "the Fermi level", "reference_counted_from": "the Fermi level"}, "ground_state": {"method": "r²SCAN", "program": "our DFT code", "energy_above_hull_meV_per_atom": 0, "magnetic_order": "none"}, "run_times": {"this_property": ["VASP, r²SCAN ground state with its core levels, 2 runs: 42 s (1 atom, 20×20×20 k-mesh) and 81 s (5 atoms, 1,152 k-points) on 16 vCPUs (AMD EPYC).", "VASP, r²SCAN ΔSCF core-level binding energy from a ground state and a core-hole run, 3 runs: from 4.1 min (40 atoms, 36 k-points) to 4.8 min (27 atoms, 75 k-points) on 16 vCPUs, summing to 13 min.", "Together these used 4.1 vCPU-hours.", "Its runs, timed or not, include those on its reference."]}}